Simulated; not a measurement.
{"material": "Pm-3n Mo₃Si(110) on C2/c Cu₆Sn₅(100)", "family": "joints between two conductors", "design": {"substrate": "Cu6Sn5", "film": "Mo3Si", "fit": 1}, "method": "One abrupt interface between two stoichiometric slabs in vacuum, at 0 K, with the film strained to the substrate. Indices are on the axes of each space group's standard setting. Each crystal was relaxed beforehand in r²SCAN+rVV10 in VASP. The learned potential PET-MAD ranked its faces and endings, and with D3 chose the arrangement, and but for magnetic metals and some other magnets set the film's thinning and inner displacements and each slab's far face, which DFT holds as they are. r²SCAN+rVV10 in our DFT code (PAW, 480 eV, dipole correction) relaxed up to 6 Å on each side of the interface, and the same atoms of each slab alone, for up to three pairs of endings. The values are those of the pair with the highest work of separation less the cost of its two cuts, which is the potential's less what the bare slabs gain in DFT.", "check_against_measurements": {"summary": "The works were compared with published values for 30 pairs. The 6 pairs of solid elements, whose values rest on estimated surface energies, were 0.27 J/m² off (root mean square), but the 24 of a metal on a carbide, nitride or boride, mostly measured as liquid drops and then raised by 28% (the median by which the solid metals' calculated surface energies exceed their liquids' measured surface tensions), were 1.3 J/m² too high on average, and their differences hardly beat predicting none (1.15 against 1.26 J/m²). The work functions of 41 faces, nearly all of elements, were 0.31 eV off, and 0.11 eV too low on average. Works between other compounds, and the distance, are unchecked. About a fifth of the library was added after this comparison: most of its magnets, ordered alloys and semimetals, every crystal of over 24 atoms, and those with Pr, Nd or a noble gas.", "properties": {"work of separation": {"bar": "missed, with an error in a change of 1.18 J/m², against a bar of 0.45 and 1.44 for predicting no change", "least_change_taken_as_resolved": "1.45 J/m²"}, "contact potential": {"bar": "missed, with an error in a change of 0.41 eV, against a bar of 0.30 and 0.82 for predicting no change", "least_change_taken_as_resolved": "0.45 eV"}}}, "warnings": ["Nothing tests how far the two crystals would react in time, or whether this interface could be grown. Other faces, endings or oxygen contents can give very different values."], "caution": "Some of these results are doubtful; see the notes after them.", "substrate": {"formula": "Cu6Sn5", "space_group": "C2/c", "lattice_lengths_A": [10.944, 7.237, 9.824], "face": "(100)", "cells_in_the_ending": 1, "outer_planes_before_relaxing": "Cu₂Sn₂, Cu₄Sn₂ at 1.2 Å, Cu₂Sn₂ at 2.3 Å", "on_the_relaxed_bare_face": "each element's outermost atom lies at a depth of 0.0 Å for Sn and 0.3 Å for Cu", "bare_work_function_eV": 4.54}, "film": {"formula": "Mo3Si", "space_group": "Pm-3n", "lattice_lengths_A": [4.884, 4.884, 4.884], "face": "(110)", "cells_in_the_ending": 1, "outer_planes_before_relaxing": "Mo₂, Mo₂ at 0.9 Å, Mo₂ at 1.7 Å, Si₂ at 2.6 Å", "on_the_relaxed_bare_face": "each element's outermost atom lies at a depth of 0.0 Å for Mo and 2.4 Å for Si", "note": "The lattice lengths are the unstrained crystal's, and the bare levels the strained film's.", "bare_work_function_eV": 4.02}, "fit": "2 cells of Mo₃Si(110) on 1 of Cu₆Sn₅(100), with [1-10] along [010], in 71.1 Å² and 130 atoms; the film is strained by +4.8% and +0.6% in the plane and −1.8% along its normal", "values": {"work_of_separation_J_per_m2": 3.76, "shortest_distance_across_A": 2.55, "contact_potential_eV": -0.52}, "standard_errors": {"work_of_separation_J_per_m2": 0.03, "contact_potential_eV": 0.08, "shortest_distance_across_A": 0.05}, "definitions": {"work_of_separation_J_per_m2": "The energy to part the interface into two relaxed slabs, with the film still strained.", "shortest_distance_across_A": "The shortest distance between an atom of the substrate and one of the film.", "contact_potential_eV": "The film's work function less the substrate's, on the bare faces that join.", "standard_errors": "Rough allowances for tied endings, a field in a slab, charge in r²SCAN's bands or a semimetal's gap on the k-mesh. They aren't statistical, and leave out the method's own error."}, "search": ["the learned potential PET-MAD, with D3's dispersion, relaxed 72 placings of 9 pairs of endings, and has a work of separation of 3.90 J/m² for this one", "Cu₆Sn₅ ends, before relaxing and in one cell of its face, in Cu₂Sn₂, Cu₄Sn₂ at 1.2 Å, Cu₂Sn₂ at 2.3 Å", "Mo₃Si ends, before relaxing and in one cell of its face, in Mo₂, Mo₂ at 0.9 Å, Mo₂ at 1.7 Å, Si₂ at 2.6 Å"], "other_endings": ["in the same DFT with Cu₆Sn₅ ending in Cu₂Sn₂, Cu₂Sn₂ at 1.1 Å, Cu₂Sn₂ at 2.2 Å, which ranks 0.06 J/m² behind: contact potential −0.37 eV and work of separation 3.69 J/m², with a bare work function of 4.39 eV for Cu₆Sn₅ and Mo–Cu nearest across (its joined cell's furthest atom, of Sn, moved 2.74 Å; less sure, for a rearranged joined cell and a rearranged bare slab)", "in the same DFT with Cu₆Sn₅ ending in Cu₂Sn₂, Cu₂Sn₂ at 1.2 Å, Cu₄Sn₂ at 2.3 Å, which ranks 0.28 J/m² behind: contact potential −0.62 eV and work of separation 3.48 J/m², with a bare work function of 4.64 eV for Cu₆Sn₅ and Mo–Cu nearest across (its joined cell's furthest atom, of Sn, moved 1.37 Å; less sure, for a rearranged joined cell and the start of a reaction or of mixing)", "another pair of endings ties with the first, in this ranking or in the potential's alone, so its values could have come first"], "bonding": "shortest distance across 2.55 Å (Mo–Cu, the film's atom first); contacts within 1.17 times their covalent radii and 0.7 Å of both atoms' shortest: Mo–Cu 25.3 per nm² at 2.55–3.22 Å, Mo–Sn 23.9 per nm² at 2.72–3.13 Å", "structure": {"cell_A": [[7.237, 0.0, 0.0], [0.0, 9.824, 0.0], [0.0, 0.0, 43.2]], "symbols": "Cu Cu Sn Sn Sn Sn Cu Cu Sn Sn Cu Cu Cu Cu Cu Cu Sn Sn Cu Cu Sn Sn Cu Cu Sn Sn Sn Sn Cu Cu Sn Sn Cu Cu Cu Cu Cu Cu Sn Sn Cu Cu Sn Sn Cu Cu Sn Sn Sn Sn Cu Cu Sn Sn Cu Cu Cu Cu Cu Cu Sn Sn Cu Cu Sn Sn Si Si Mo Mo Mo Mo Mo Mo Si Si Mo Mo Mo Mo Mo Mo Si Si Mo Mo Mo Mo Mo Mo Si Si Mo Mo Mo Mo Mo Mo Si Si Mo Mo Mo Mo Mo Mo Si Si Mo Mo Mo Mo Mo Mo Si Si Mo Mo Mo Mo Mo Mo Si Si Mo Mo Mo Mo Mo Mo", "substrate_atoms": 66, "positions_from_the_learned_potential_A": [[3.28, 8.64, 7.31], [3.95, 3.73, 7.31], [2.52, 6.07, 7.24], [4.7, 1.17, 7.24], [0.85, 9.33, 7.95], [6.37, 4.41, 7.95], [0.13, 6.81, 8.31], [7.1, 1.9, 8.31], [2.4, 2.68, 9.06], [4.83, 7.58, 9.05], [3.35, 0.12, 9.38], [3.88, 5.03, 9.38], [7.19, 8.22, 10.35], [0.05, 3.31, 10.35], [6.12, 5.7, 10.4], [1.11, 0.79, 10.4], [1.52, 5.74, 10.3], [5.72, 0.82, 10.3], [3.84, 6.35, 11.5], [3.39, 1.44, 11.51], [4.82, 3.69, 11.51], [2.41, 8.6, 11.51], [7.21, 9.57, 12.45], [0.03, 4.66, 12.45], [6.11, 7.14, 12.67], [1.12, 2.23, 12.67], [4.74, 0.23, 13.45], [2.5, 5.14, 13.45], [3.65, 7.62, 13.67], [3.59, 2.71, 13.67], [6.07, 3.63, 14.6], [1.17, 8.54, 14.6], [7.06, 1.01, 14.67], [0.18, 5.92, 14.67], [3.62, 9.01, 15.77], [3.62, 4.09, 15.77], [2.44, 6.55, 15.77], [4.79, 1.64, 15.77], [5.05, 6.55, 15.77], [2.18, 1.64, 15.77], [0.18, 7.18, 16.86], [7.06, 2.26, 16.86], [1.17, 4.56, 16.93], [6.07, 9.47, 16.93], [3.63, 0.59, 17.9], [3.63, 5.49, 17.83], [2.45, 8.05, 18.0], [4.77, 3.04, 18.1], [1.1, 1.04, 18.87], [6.08, 6.0, 18.94], [0.02, 8.42, 19.06], [7.19, 3.53, 19.03], [2.44, 4.43, 19.93], [5.01, 9.44, 20.17], [3.44, 1.82, 20.05], [3.69, 6.92, 19.88], [0.27, 9.72, 21.2], [0.11, 4.87, 21.08], [6.06, 8.3, 22.7], [0.97, 2.43, 21.08], [1.16, 7.18, 21.15], [6.08, 3.15, 22.44], [3.62, 8.27, 22.02], [3.58, 3.37, 22.02], [4.71, 5.88, 21.92], [2.56, 0.89, 22.44], [5.97, 3.41, 35.96], [2.55, 5.87, 35.96], [5.27, 5.87, 35.38], [3.25, 3.41, 35.38], [0.64, 4.64, 34.5], [0.64, 7.09, 34.5], [3.46, 5.87, 33.62], [5.06, 3.41, 33.63], [2.45, 3.41, 32.84], [6.08, 5.87, 32.84], [1.55, 5.87, 31.99], [6.97, 3.41, 31.99], [4.26, 4.64, 31.13], [4.26, 7.1, 31.13], [6.97, 5.87, 30.29], [1.55, 3.41, 30.29], [6.07, 3.41, 29.44], [2.45, 5.87, 29.44], [5.16, 5.87, 28.59], [3.35, 3.41, 28.59], [0.64, 4.64, 27.75], [0.65, 7.09, 27.75], [3.34, 5.86, 26.91], [5.17, 3.41, 26.92], [2.43, 3.41, 26.06], [6.1, 5.86, 26.06], [1.54, 5.88, 25.16], [7.02, 3.42, 25.19], [4.24, 4.63, 24.48], [4.28, 7.09, 24.49], [6.94, 5.87, 23.56], [1.59, 3.54, 23.58], [5.97, 8.32, 35.96], [2.55, 0.95, 35.96], [5.27, 0.96, 35.38], [3.25, 8.32, 35.38], [0.64, 9.55, 34.5], [0.64, 2.18, 34.5], [3.46, 0.96, 33.62], [5.06, 8.32, 33.63], [2.45, 8.32, 32.84], [6.08, 0.96, 32.84], [1.55, 0.96, 31.99], [6.97, 8.32, 31.99], [4.26, 9.55, 31.13], [4.26, 2.18, 31.13], [6.97, 0.95, 30.29], [1.55, 8.32, 30.29], [6.07, 8.32, 29.44], [2.45, 0.95, 29.44], [5.16, 0.95, 28.59], [3.35, 8.32, 28.6], [0.64, 9.55, 27.75], [0.64, 2.18, 27.75], [3.34, 0.96, 26.92], [5.17, 8.32, 26.92], [2.45, 8.34, 26.07], [6.09, 0.96, 26.08], [1.49, 0.97, 25.18], [7.0, 8.32, 25.2], [4.29, 9.54, 24.47], [4.26, 2.16, 24.48], [6.89, 0.83, 23.59], [1.6, 8.27, 23.61]], "relaxed_positions_A": [[3.28, 8.64, 7.31], [3.95, 3.73, 7.31], [2.52, 6.07, 7.24], [4.7, 1.17, 7.24], [0.85, 9.33, 7.95], [6.37, 4.41, 7.95], [0.13, 6.81, 8.31], [7.1, 1.9, 8.31], [2.4, 2.68, 9.06], [4.83, 7.58, 9.05], [3.35, 0.12, 9.38], [3.88, 5.03, 9.38], [7.19, 8.22, 10.35], [0.05, 3.31, 10.35], [6.12, 5.7, 10.4], [1.11, 0.79, 10.4], [1.52, 5.74, 10.3], [5.72, 0.82, 10.3], [3.84, 6.35, 11.5], [3.39, 1.44, 11.51], [4.82, 3.69, 11.51], [2.41, 8.6, 11.51], [7.21, 9.57, 12.45], [0.03, 4.66, 12.45], [6.11, 7.14, 12.67], [1.12, 2.23, 12.67], [4.74, 0.23, 13.45], [2.5, 5.14, 13.45], [3.65, 7.62, 13.67], [3.59, 2.71, 13.67], [6.07, 3.63, 14.6], [1.17, 8.54, 14.6], [7.06, 1.01, 14.67], [0.18, 5.92, 14.67], [3.62, 9.01, 15.77], [3.62, 4.09, 15.77], [2.44, 6.55, 15.77], [4.79, 1.64, 15.77], [5.05, 6.55, 15.77], [2.18, 1.64, 15.77], [0.18, 7.18, 16.86], [7.06, 2.26, 16.86], [1.17, 4.56, 16.93], [6.07, 9.47, 16.93], [3.64, 0.59, 17.89], [3.64, 5.5, 17.81], [2.46, 8.04, 18.0], [4.79, 3.06, 18.11], [1.11, 1.05, 18.87], [6.09, 6.01, 18.96], [0.02, 8.42, 19.06], [7.22, 3.53, 19.04], [2.47, 4.4, 19.93], [5.0, 9.42, 20.19], [3.48, 1.82, 20.04], [3.7, 6.91, 19.89], [0.27, 9.7, 21.23], [0.18, 4.84, 21.12], [6.03, 8.33, 22.73], [1.0, 2.41, 21.11], [1.19, 7.17, 21.16], [6.06, 3.17, 22.44], [3.6, 8.24, 22.07], [3.56, 3.35, 22.04], [4.7, 5.85, 21.95], [2.58, 0.89, 22.47], [5.95, 3.41, 35.99], [2.53, 5.87, 35.99], [5.25, 5.87, 35.4], [3.24, 3.42, 35.4], [0.62, 4.64, 34.53], [0.62, 7.1, 34.53], [3.44, 5.87, 33.65], [5.04, 3.42, 33.65], [2.43, 3.42, 32.87], [6.06, 5.87, 32.87], [1.53, 5.87, 32.01], [6.95, 3.42, 32.02], [4.24, 4.64, 31.16], [4.24, 7.1, 31.16], [6.95, 5.87, 30.32], [1.53, 3.42, 30.32], [6.05, 3.41, 29.46], [2.43, 5.87, 29.47], [5.14, 5.87, 28.62], [3.34, 3.42, 28.62], [0.62, 4.65, 27.78], [0.63, 7.1, 27.78], [3.32, 5.87, 26.93], [5.16, 3.42, 26.94], [2.41, 3.41, 26.1], [6.08, 5.86, 26.08], [1.55, 5.88, 25.19], [6.98, 3.44, 25.22], [4.21, 4.63, 24.5], [4.25, 7.09, 24.51], [7.0, 5.88, 23.56], [1.55, 3.55, 23.6], [5.95, 8.33, 35.99], [2.53, 0.96, 35.99], [5.25, 0.96, 35.4], [3.24, 8.33, 35.4], [0.62, 9.55, 34.53], [0.62, 2.18, 34.53], [3.44, 0.96, 33.65], [5.04, 8.33, 33.65], [2.43, 8.33, 32.87], [6.06, 0.96, 32.87], [1.53, 0.96, 32.01], [6.95, 8.33, 32.02], [4.24, 9.56, 31.16], [4.24, 2.19, 31.16], [6.95, 0.96, 30.32], [1.53, 8.33, 30.32], [6.05, 8.33, 29.46], [2.43, 0.96, 29.47], [5.14, 0.96, 28.62], [3.33, 8.33, 28.62], [0.62, 9.55, 27.78], [0.62, 2.19, 27.78], [3.31, 0.96, 26.94], [5.15, 8.32, 26.94], [2.42, 8.34, 26.08], [6.08, 0.96, 26.11], [1.48, 0.98, 25.21], [6.95, 8.32, 25.24], [4.28, 9.54, 24.5], [4.26, 2.16, 24.51], [6.9, 0.86, 23.59], [1.51, 8.32, 23.61]], "largest_force_eV_per_A": 0.027}, "notes_on_the_results": {"warnings": ["The joined cell has rearranged, moving an atom of Cu in Cu₆Sn₅ by 1.8 Å, and another search could end elsewhere.", "The crystals have begun to react or mix, and the values include that. These atoms have lost at least half of their shortest bonds to their own crystal, and are bonded to the other: 1 Sn of Cu₆Sn₅ (from Cu to Mo)."]}, "run_times": ["structure search with the learned potential PET-MAD and D3 (130 atoms): 315 s on 16 vCPUs (Intel Xeon).", "r²SCAN+rVV10 relaxation of a slab in our DFT code, 7 runs (64 to 130 atoms): 97 to 238 s each on 16 vCPUs (AMD EPYC, Intel Xeon).", "r²SCAN+rVV10 single point of a slab in our DFT code, 3 runs (130 atoms): 285 to 670 s each on 60 vCPUs (AMD EPYC, Intel Xeon).", "r²SCAN+rVV10 single point of a slab in our DFT code, 4 runs (64 to 66 atoms): 67 to 204 s each on 16 vCPUs (AMD EPYC, Intel Xeon)."]}